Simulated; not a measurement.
{"formula": "Zr5Ti7O24", "space_group": "Pc", "property": "point defect", "of": {"defect": "Ti on Zr's site", "site": ["Zr", "2a", 0, 0.0793, 0]}, "method": {"name": "DD-RSH-CAM supercell at one k-point, with the atoms held where r²SCAN left them after a search in PBEsol, and corrected for its size", "program": "Our DFT code for the hybrid's energies, with VASP 6.6.1 for the search and the defect's orbitals, our DFT code for the band gap and the permittivities, and pydefect 0.10.1 for the correction", "known_error": "This sort of defect wasn't checked systematically, but donors' levels deeper than 0.1 eV were 0.4 eV from measured ones on average, and anion vacancies' 0.2 eV. Those checks against measurement, and any on this hybrid's levels in the notes, took its energies from VASP, and weren't repeated with our DFT code's, which are used here."}, "notes": ["Where Ti has a partly filled d or f shell, its levels are less sure, since its structures and spins come from semilocal functionals, and a hybrid too can misplace such a shell.", "An electron that might trap itself beside it wasn't sought. This Ti has no valence electron left to give once the defect's charge is 0, so at +2 the further holes are on the host's atoms. Only the nearest neighbours are listed, so longer bonds may be left out.", "The remaining notes are on the crystal's structure and ground state.", "In a wide-gap oxide of Ti, V, Nb, Ta, Mo or W, the gap in r²SCAN is typically 0 to 15% below the measured edge of absorption, by our tests."], "caution": "Some of these results are doubtful; see the notes after them.", "values": {"host_band_gap_eV": 5.79, "stable_charges": [2, 0], "further_charges_may_be_stable": true, "transition_levels": [{"charges": "+2/0", "above_valence_band_eV": 1.41, "below_conduction_band_eV": 4.38}]}, "structure": {"cell": {"a": 5.352, "b": 14.392, "c": 11.375, "beta": 118.16}, "sites": [["Zr", "2a", 0, 0.0793, 0], ["Zr", "2a", -0.0001, 0.2516, 0.466], ["Zr", "2a", 0.2874, 0.2568, 0.2207], ["Zr", "2a", 0.4994, 0.2549, 0.9707], ["Zr", "2a", 0.7786, 0.251, 0.7159], ["Ti", "2a", 0.2982, 0.4179, 0.6835], ["Ti", "2a", 0.3534, 0.0835, 0.7489], ["Ti", "2a", 0.4155, 0.4204, 0.4347], ["Ti", "2a", 0.4724, 0.0847, 0.4928], ["Ti", "2a", 0.8022, 0.4223, 0.1843], ["Ti", "2a", 0.8403, 0.0845, 0.2418], ["Ti", "2a", 0.9175, 0.419, 0.9337], ["O", "2a", 0.0141, 0.3302, 0.6259], ["O", "2a", 0.0565, 0.34, 0.328], ["O", "2a", 0.072, 0.0065, 0.1698], ["O", "2a", 0.0834, 0.3317, 0.8738], ["O", "2a", 0.0777, 0.0225, 0.4038], ["O", "2a", 0.1894, 0.4887, 0.5177], ["O", "2a", 0.1939, 0.1678, 0.8156], ["O", "2a", 0.198, 0.4902, 0.2686], ["O", "2a", 0.2263, 0.1692, 0.3536], ["O", "2a", 0.2847, 0.1814, 0.065], ["O", "2a", 0.3235, 0.1621, 0.6029], ["O", "2a", 0.4477, 0.3372, 0.5779], ["O", "2a", 0.5115, 0.3382, 0.1253], ["O", "2a", 0.5539, 0.3383, 0.8287], ["O", "2a", 0.5504, 0.0024, 0.6509], ["O", "2a", 0.5774, 0.0079, 0.909], ["O", "2a", 0.5922, 0.3347, 0.3775], ["O", "2a", 0.6928, 0.4904, 0.0182], ["O", "2a", 0.6956, 0.4869, 0.7674], ["O", "2a", 0.6945, 0.1738, 0.3105], ["O", "2a", 0.7139, 0.1636, 0.8478], ["O", "2a", 0.7669, 0.1699, 0.5606], ["O", "2a", 0.8276, 0.1657, 0.1039], ["O", "2a", 0.9457, 0.339, 0.0776]], "relaxed_in": "r²SCAN", "starting_structure": "a calculated one from the Materials Project"}, "ground_state": {"method": "r²SCAN", "program": "our DFT code", "energy_above_hull_meV_per_atom": 13, "magnetic_order": "none"}, "notes_on_the_results": {"notes": ["Charges from +2 to −2 were calculated, in a supercell of 144 atoms whose images lie 10.7 Å apart. There, at one mean-value k-point, away from Γ, VASP relaxed 19 defect structures with PBEsol, and then, with r²SCAN, the best at each charge that the defect held. A relaxation stops, often at its first step in the second functional, once it is predicted to gain under 4 meV more in the first or 8 meV in the second, and that gain is counted. One that runs out of steps may have up to 50 meV left. The size correction (after Kumagai and Oba) uses a static permittivity of 22 to 65 by axis. Of three sites it is on the one that is lowest at a charge of 0, by 1.04 and 1.13 eV in PBEsol. Its other charges were started only there, and on another site its levels may differ. Of the five sites that Zr has, only three were calculated.", "VASP then ran DD-RSH-CAM on four of the defect's structures and on the perfect cell, with the atoms held. Those are the states that were stable in r²SCAN or might become so, with any other spin that lay lowest in PBEsol but that neither of the two could hold, and the hybrid hasn't tested any other charge. The valence-band top is the perfect cell's highest level, moved by r²SCAN's step from its k-point to the true top, and the gap of 5.8 eV is DD-RSH-CAM's by our DFT code. DD-RSH-CAM's share of exact exchange falls from 100% at short range to 17% at long range, which is the inverse of the crystal's electronic permittivity, and is half way between at 0.3 Å. Where a band edge is made of d levels whose shell isn't full, DD-RSH-CAM's gap can be far too wide: by 1 to 3 eV in the monoxides from MnO to NiO (Liu et al., 2020, J. Phys.: Condens. Matter 32, 015502). In our tests it is 0.7 eV too wide in TiO₂, whose shell is empty, and in LiCoO₂, whose cobalt has no moment, it is 6.5 eV where HSE06 gives 4.2. Our DFT code then ran each of VASP's DD-RSH-CAM supercells again, with its own PAW files, starting from VASP's spins, and sought no other spin. The hybrid's energies and forces, the potentials for its size corrections and the perfect cell's levels are all our DFT code's. VASP's runs give only the shapes and heights of the defect's orbitals, which decide whether a state counts, and the atoms' shares of the spin.", "As the Fermi level rises through the gap, the defect's charge goes from +2 to 0. (+2/0) lies 1.41 eV above the valence-band top and 4.38 eV below the conduction-band bottom. It takes more than one electron at once, but there the charge +1 lies 0.08 eV higher, so near that a negative U isn't shown. No negative state was found to be stable in the gap.", "Counting from the valence-band top, the study from r²SCAN's energies, in HSE06's gap of 4.8 eV, has (+2/0) at 0.74 eV. That puts (+2/0) 4.10 eV below HSE06's conduction-band bottom. That study's figures are by VASP.", "At a charge of 0, it has 6 O at 1.86 to 2.15 Å, where Zr had 6 O at 1.99 to 2.24 Å. At a charge of +2, it has 6 O at 1.83 to 2.10 Å, where Zr had 6 O at 1.99 to 2.24 Å, and lies 0.3 Å off the site, and one O atom has moved 1.0 Å towards the defect's site, and two O have formed a bond of 1.49 Å.", "At a charge of +1, DD-RSH-CAM leaves a force of 1.3 eV/Å, net of any in the perfect cell, on an atom of a localised state that misses being stable by 0.08 eV, so that state might gain up to some tenths of an eV by relaxing.", "In the study in r²SCAN, but for the move of the valence-band top to HSE06's, the last hole at a charge of +2 is bound hardly more deeply, if at all, than one that traps itself in the perfect crystal, which gains 0.58 eV with its self-interaction avoided. So it may belong or pass to the host, and that charge may not be stable."]}, "run_times": {"this_property": ["Our DFT code, r²SCAN DFPT permittivity and Born charges with their ground state (72 atoms, 20 k-points, further k-points of its own for the field's response): 2.6 min on 16 vCPUs (Intel Xeon).", "Our DFT code, RPA@r²SCAN dielectric matrix at one q-point with its ground state (72 atoms, 2 k-points, 3,222 empty bands, 100 eV screening cutoff): 8.1 min on 16 vCPUs (Intel Xeon).", "Our DFT code, DD-RSH-CAM single point (72 atoms, 8 k-points): 7.6 min on 32 vCPUs (Intel Xeon).", "Our DFT code, DD-RSH-CAM's screened stand-in single point with band energies (72 atoms, 8 k-points, bands at 3 k-points): 10 min on 32 vCPUs (Intel Xeon).", "Our DFT code, r²SCAN single point (72 atoms, 20 k-points): 83 s on 4 vCPUs (Intel Xeon 6975P-C).", "Our DFT code, HSE06 single point with band energies (72 atoms, 8 k-points, bands at 3 k-points): 11 min on 32 vCPUs (Intel Xeon).", "Our DFT code, r²SCAN single point with band energies (72 atoms, 24 k-points, bands at 4 k-points): 99 s on 4 vCPUs (AMD EPYC 9R45).", "Our DFT code, r²SCAN DFPT Γ-point phonons, permittivity and Born charges with their ground state (72 atoms, 20 k-points, further k-points of its own for the field's response): 17 min on 16 vCPUs (AMD EPYC).", "pydefect, finite-size charge corrections, 26 runs: 2 to 10 s each on 4 vCPUs, summing to 1.7 min.", "pydefect, finite-size charge corrections, 3 runs: 2 to 4 s each on 16 vCPUs (AMD EPYC), summing to 9 s.", "Our DFT code, DD-RSH-CAM single point of a supercell, 4 runs (144 atoms, 1 k-point): from 4.6 min to 15 min (spin-polarised) on 16 vCPUs (Intel Xeon), summing to 40 min.", "Our DFT code, DD-RSH-CAM single point of a supercell (144 atoms, 1 k-point): 11 min on 4 vCPUs (Intel Xeon).", "Its runs, timed or not, include those on the perfect crystal, and the semilocal search for the defect's structures."]}}